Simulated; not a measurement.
{"formula": "HgCd4S5", "space_group": "R3m", "property": "Seebeck coefficient against doping and temperature", "of": {"carriers": "holes"}, "method": {"name": "Boltzmann equation at a constant relaxation time, on r²SCAN's bands with spin–orbit coupling and without rVV10", "program": "The DFT code and BoltzTraP2 26.3.1", "known_error": "In our tests on 18 doped crystals with gaps under 1 eV in r²SCAN, it missed 76 measured coefficients by 24 μV/K in the median, and nine in ten by under 100. Our checks add no k-points between the lines that a note describes, so a value can occasionally be off by several times what they show, above all where many bands cross near an edge, as in a supercell."}, "notes": ["Each mass is that of one parabolic band with as many holes and the same conductivity or Seebeck coefficient. Those are of the holes alone, and count the undoped crystal's own among them.", "While one sign of carrier conducts, the coefficient depends on how the relaxation time changes with energy, and not on its length. The second set of values has scattering in proportion to the density of states, which in doped crystals missed measurements by more, nearly always falling short, and sometimes had the wrong sign.", "Doping only moves the Fermi level in the static crystal's bands, which is crude at 10²¹ per cm³. Phonon drag and polarons are left out, and whether the crystal can be so doped or so heated isn't calculated.", "The remaining notes are on the crystal's structure and ground state.", "Without spin–orbit coupling, a narrow gap in r²SCAN+rVV10 of a compound of Sb, Te, Hg or Tl can be too wide as well as too narrow."], "caution": "Some of these results are doubtful; see the notes after them.", "structure": {"cell": {"a": 4.144, "c": 50.699}, "sites": [["Hg", "3a", 0, 0, 0], ["Cd", "3a", 0, 0, 0.1997], ["Cd", "3a", 0, 0, 0.3999], ["Cd", "3a", 0, 0, 0.5995], ["Cd", "3a", 0, 0, 0.7999], ["S", "3a", 0, 0, 0.0503], ["S", "3a", 0, 0, 0.2497], ["S", "3a", 0, 0, 0.45], ["S", "3a", 0, 0, 0.6494], ["S", "3a", 0, 0, 0.8499]], "relaxed_in": "r²SCAN+rVV10", "starting_structure": "a calculated one from the Alexandria database"}, "values": {"net_doping_per_cm3": [1e+18, 1e+19, 1e+20, 1e+21], "seebeck_coefficient_microvolt_per_K": {"300 K": [545, 348, 159, 41], "600 K": [621, 423, 228, 79], "900 K": [571, 474, 280, 118]}, "seebeck_coefficient_with_scattering_by_density_of_states_microvolt_per_K": {"300 K": [515, 320, 139, 19], "600 K": [585, 390, 195, 36], "900 K": [-296, 400, 233, 59]}, "seebeck_coefficient_by_axis_microvolt_per_K": {"a": {"300 K": [544, 347, 157, 34], "600 K": [615, 417, 221, 71], "900 K": [584, 465, 270, 110]}, "c": {"300 K": [null, null, null, 82], "600 K": [813, 614, 407, 129], "900 K": [426, 604, 404, 159]}}, "conductivity_over_relaxation_time_1e18_per_ohm_m_s": {"300 K": [0.024, 0.24, 2.4, 20], "600 K": [0.023, 0.23, 2.3, 20], "900 K": [0.024, 0.22, 2.1, 19]}, "conductivity_over_relaxation_time_by_axis_1e18_per_ohm_m_s": {"a": {"300 K": [0.036, 0.35, 3.5, 26], "600 K": [0.033, 0.33, 3.3, 26], "900 K": [0.033, 0.3, 3.0, 25]}, "c": {"300 K": [null, null, null, 9.0], "600 K": [0.0021, 0.021, 0.25, 8.9], "900 K": [0.0057, 0.043, 0.48, 8.8]}}, "undoped_seebeck_coefficient_microvolt_per_K": {"600 K": -617, "900 K": -408}, "undoped_seebeck_coefficient_with_scattering_by_density_of_states_microvolt_per_K": {"600 K": -768, "900 K": -507}, "undoped_seebeck_coefficient_by_axis_microvolt_per_K": {"a": {"600 K": -551, "900 K": -370}, "c": {"600 K": -804, "900 K": -520}}, "undoped_conductivity_over_relaxation_time_1e18_per_ohm_m_s": {"600 K": 0.00054, "900 K": 0.019}, "undoped_conductivity_over_relaxation_time_by_axis_1e18_per_ohm_m_s": {"a": {"600 K": 0.0006, "900 K": 0.021}, "c": {"600 K": 0.00042, "900 K": 0.014}}, "undoped_carriers_of_each_sign_per_cm3": {"600 K": 2600000000000000.0, "900 K": 1e+17}, "fermi_level_below_the_valence_band_top_eV": {"300 K": [-0.1, -0.04, 0.03, 0.25], "600 K": [-0.26, -0.13, 0.0, 0.24], "900 K": [-0.43, -0.25, -0.06, 0.22]}, "conductivity_mass_in_electron_masses": {"300 K": [1.2, 1.2, 1.2, 1.4], "600 K": [1.2, 1.2, 1.2, 1.4], "900 K": [1.3, 1.3, 1.3, 1.5]}, "seebeck_mass_in_electron_masses": {"300 K": [1.5, 1.5, 1.4, 1.4], "600 K": [1.3, 1.3, 1.3, 1.4], "900 K": [1.3, 1.3, 1.3, 1.5]}, "highest_power_factor_over_relaxation_time_1e10_W_per_m_K2_s": {"300 K": 5.9, "600 K": 14, "900 K": 27}, "doping_at_that_power_factor_per_cm3": {"300 K": 1e+20, "600 K": 3e+20, "900 K": 1e+21}, "seebeck_coefficient_at_that_power_factor_microvolt_per_K": {"300 K": 156, "600 K": 150, "900 K": 118}, "gap_of_these_bands_eV": 0.94}, "ground_state": {"method": "r²SCAN+rVV10", "program": "dft", "energy_above_hull_meV_per_atom": 12, "magnetic_order": "none"}, "notes_on_the_results": {"notes": ["The undoped crystal's own electrons and holes change the coefficient by 10 μV/K or more up to 10¹⁸ per cm³ at 900 K, and the second set's often at heavier doping and lower temperature too. Those values hang on the gap, and on giving electrons and holes the same relaxation time. r²SCAN usually makes a gap too narrow. HSE06 gives these bands a gap of 1.54 eV.", "The bands have a gap of 0.94 eV, against a gap of 0.97 eV without spin–orbit coupling.", "The sums count the calculated bands' states within 1.2 eV of the band edges, with BoltzTraP2's limit on the Fermi function's argument (fd._FD_XMAX) set to 60. For the second set, our script finds the mean squared velocity at each energy in bins of 0.005 meV, on up to eight randomly shifted k-meshes.", "BoltzTraP2 interpolated the bands from 403 k-points that symmetry leaves distinct, and misses further points near the edges by about 1 meV. The crystal's lattice planes lie up to 16.9 Å apart, so each k-point near a band edge was put on a line of 16 across the zone, at right angles to those planes. As a check, the sums were repeated with lines of half as many, and with a Fourier series that is smoother from one line to the next, each time with other random shifts. That changes the given tables of Seebeck coefficients and conductivities by 3% or less, with a coefficient's size taken as at least 86 μV/K and at most 500. Any that it changes by over 5%, or doesn't give, is null, as is an axis's coefficient wherever its conductivity is. So is any mass or power factor that rests on one, or itself changes by over 10%, or whose best doping isn't settled.", "The undoped values hang on the gap, and the coefficient above all on the assumption that electrons and holes have the same relaxation time. At 600 K they hold only for a perfect crystal, since a real one's defects can outnumber so few carriers. At 300 K so few carriers cross the gap that they aren't given.", "The values without an axis are for grains of all orientations side by side. It can conduct under 5% as well along c as it does at best, so the coefficient there is of little use, and a few carriers of the other sign can set it.", "The highest power factor is sought among the dopings of 10¹⁷ to 10²¹ per cm³ that give the coefficient the carriers' own sign, and leave the Fermi level within 0.5 eV of the gap. At 900 K it is still rising at one of those limits."]}, "run_times": {"this_property": ["r²SCAN single point, 2 runs (10 atoms): 8 s (49 k-points) and 19 s (196 k-points) on 4 vCPUs (Intel Xeon 6975P-C).", "r²SCAN single point with band energies, 2 runs (10 atoms, 121 k-points): 9 s (bands at 3 k-points) and 16 s (bands at 72 k-points) on 4 vCPUs (AMD EPYC).", "r²SCAN+SOC single point with band energies, 6 runs (10 atoms, 100 k-points): from 13 s (bands at 3 k-points) to 6.6 min (bands at 171 k-points) on 16 vCPUs, summing to 9.1 min.", "BoltzTraP2, band interpolation and Boltzmann transport, 3 runs (10 atoms, 28 bands): from 60 s (403 irreducible k-points) to 74 s (211 irreducible k-points) on 4 vCPUs (AMD EPYC), summing to 3.3 min.", "Together these used 2.7 vCPU-hours."]}}